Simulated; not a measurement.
{"formula": "BaEuZnTe3", "space_group": "Cmcm", "property": "Mössbauer parameters", "of": {"nucleus": "151Eu"}, "method": {"name": "r²SCAN+rVV10", "program": "dft", "known_error": "In our tests its isomer shifts missed 26 measured ones by 1.3 mm/s on average, of a range of 14."}, "notes": ["The parameters are for atoms at rest. Velocities are for the γ ray of 21.54 keV. The coupling is eQVzz, for the ground level's tabulated quadrupole moment Q of +903 mb (Stone, IAEA, INDC(NDS)-0833, 2021).", "The isomer shift is against EuF₃, from the density at the nucleus by a straight line that is fitted to the measured shifts of 26 sites. It spreads the shifts of Eu(II) about half as widely again as they are measured. For Eu(III) it has held only in oxides and a fluoride. Beside Cl and Br, r²SCAN left that ion partly divalent, and its shift 4 mm/s too low. We haven't compared this nucleus's calculated couplings with measured ones.", "Spin–orbit coupling is left out, which can move the gradients at and beside Eu and Te. In our tests it moved some heavy elements' by next to nothing, and Bi's in Bi₂Se₃ by over half.", "The gradients are those of the magnetic state, whose order, uneven filling of the orbitals or slight distortion can give a site a gradient or an asymmetry that the structure's symmetry forbids.", "In a metal, Eu that is really trivalent or of intermediate valence can come out too nearly divalent, with a shift that is several mm/s too low.", "Where the asymmetry is near 1, the signs and Vzz's axis say little.", "The remaining notes are on the crystal's structure and ground state.", "r²SCAN can make the volume of a compound of divalent Eu 5% too small."], "caution": "The crystal's structure or ground state is in some doubt; see the notes after the results.", "structure": {"cell": {"a": 4.537, "b": 14.949, "c": 12.031}, "sites": [["Ba", "4c", 0, 0.2516, 0.25], ["Eu", "4a", 0, 0, 0], ["Zn", "4c", 0, 0.5384, 0.25], ["Te", "4c", 0, 0.9303, 0.25], ["Te", "8f", 0, 0.3566, 0.5729]], "relaxed_in": "r²SCAN+rVV10", "starting_structure": "a calculated one from the Open Quantum Materials Database"}, "values": {"sites": {"Eu": {"isomer_shift_mm_per_s": -11.8, "quadrupole_coupling_mm_per_s": -1.19, "Vzz_1e21_V_per_m2": -0.94, "asymmetry": 0.89, "Vzz_axis": "at 86° to its shortest bond (to Te)"}}}, "ground_state": {"method": "r²SCAN+rVV10", "program": "dft", "energy_above_hull_meV_per_atom": 31, "magnetic_order": "ferromagnetic", "kind_of_order_is_decided_in_this_method": false}, "notes_on_the_results": {"notes": ["No hyperfine field is given, since in our tests at Eu and Gd its contact part was 3 to 8 times the whole measured field.", "The remaining notes are on the crystal's structure and ground state.", "The magnetic order is undecided, since the lowest states are too close to rank with confidence.", "r²SCAN puts europium's filled 4f states too high, which often closes a gap, and then makes its magnetic order unreliable. In that functional the crystal's electrons nearly fill whole bands, so the real one may well be a semiconductor.", "r²SCAN+rVV10 can choose the wrong magnetic order in a metal."]}, "run_times": {"this_property": ["r²SCAN+rVV10 single point with electric field gradients, 2 runs (12 atoms, spin-polarised): 2.3 min (288 k-points) and 2.5 min (450 k-points) on 16 vCPUs (Intel Xeon)."]}}